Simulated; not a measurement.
{"formula": "In6GaBi4", "space_group": "P-6m2", "property": "relaxed structure and formation energy", "method": {"name": "r²SCAN+rVV10", "program": "our DFT code"}, "notes": ["A learned potential took the relaxation's first steps, and DFT finished it. No distortion of lower symmetry was looked for, except any that an order of spins or orbitals brings, so the crystal may be unstable against one.", "The values with spin–orbit coupling rest on a further run, with no atom moved. All the others leave it out. In our tests on six compounds, our DFT code and VASP differed by 0.01 eV per atom on average in the coupling's effect on the formation energy.", "The hull is built from a list of measured and predicted phases of these elements, in the same method. Most of those were relaxed by a learned potential and then loosely by DFT, which in a few left the potential's cell as it was.", "Without spin–orbit coupling, which lowers free atoms of Tl, Pb, Bi and Po, the cohesive energy is too high.", "The states at the Fermi level are averaged over about 0.1 eV.", "A label such as In1 counts that element's sites, in the structure's order.", "The formation energy is relative to fcc In, α-Ga and rhombohedral Bi.", "Our list of phases has no other structure of this formula, so none was compared."], "caution": "Some of these results are doubtful; see the notes after them.", "structure": {"cell": {"a": 10.672, "c": 3.226}, "sites": [["In", "3j", 0.5002, 0.4998, 0], ["In", "3k", 0.1414, 0.8586, 0.5], ["Ga", "1a", 0, 0, 0], ["Bi", "1c", "1/3", "2/3", 0], ["Bi", "3k", 0.8072, 0.1928, 0.5]], "relaxed_in": "r²SCAN+rVV10", "before_relaxation": {"source": "a calculated one from the Alexandria database", "space_group": "P-6m2", "cell": {"a": 10.623, "c": 3.46}, "sites": [["In", "3j", 0.5243, 0.4757, 0], ["In", "3k", 0.178, 0.822, 0.5], ["Ga", "1a", 0, 0, 0], ["Bi", "1c", "1/3", "2/3", 0], ["Bi", "3k", 0.8344, 0.1656, 0.5]]}}, "values": {"formation_energy_eV_per_atom": 0.114, "energy_above_hull_meV_per_atom": 143, "cohesive_energy_eV_per_atom": 2.53, "band_gap_eV": 0.0, "states_at_fermi_level_per_eV_per_atom": 0.44, "unenhanced_sommerfeld_coefficient_mJ_per_K2_per_mol_of_atoms": 1.03, "density_g_per_cm3": 8.32, "volume_Å3_per_atom": 28.93, "magnetic_order": "none", "formation_energy_with_spin_orbit_eV_per_atom": 0.102, "band_gap_with_spin_orbit_eV": 0.0, "states_at_fermi_level_with_spin_orbit_per_eV_per_atom": 0.39, "dimensions_of_bonding": 3, "is_polar": false, "nearest_neighbours_Å": {"In–Ga": 3.07, "In–Bi": 3.09}, "neighbours": {"In1": "5 Bi (1 at 3.09 and 4 at 3.29 Å) and 6 In (2 at 3.23 and 4 at 3.71 Å)", "In2": "2 Ga at 3.07 Å, 2 Bi at 3.20 Å and 6 In (2 at 3.23 and 4 at 3.71 Å)", "Ga": "6 In at 3.07 Å and 2 Ga at 3.23 Å", "Bi1": "3 In at 3.09 Å and 2 Bi at 3.23 Å", "Bi2": "6 In (2 at 3.20 and 4 at 3.29 Å) and 2 Bi at 3.23 Å"}, "shortest_distances_of_other_pairs_Å": {"Ga–Bi": 3.91}, "lowest_mixture_of_other_formulas": [{"formula": "InBi", "space_group": "F-43m", "share_of_atoms": 0.727, "formation_energy_eV_per_atom": -0.04, "structure_is_from": "the Materials Project"}, {"formula": "In", "share_of_atoms": 0.182}, {"formula": "Ga", "share_of_atoms": 0.091}], "energy_above_that_mixture_meV_per_atom": 143}, "notes_on_the_results": {"notes": ["The crystal's relaxation moved far from the starting structure.", "The InBi in the mixture lies 13 meV per atom below a measured form, which is in space group P4/nmm (COD 9008957).", "No moments survive from a start with parallel spins."], "on_the_method": {"known_error": "On compounds with a large volume per atom in our tests, it missed measured formation enthalpies by 0.06 eV per atom and volumes by 1.7% on average. Its competing phases and elements may have used any of our builds. Put on one zero, their energies agreed within 0.13 meV per atom in nine of ten, but about one magnetic run in fifty ended in another state."}}, "run_times": {"relaxation_and_ground_state": ["The learned potential PET-MAD, first guess at the structure, which DFT may not use (11 atoms): 10 s on 4 vCPUs (Intel Xeon).", "Our DFT code, r²SCAN+rVV10 single point, 4 runs (11 atoms): from 21 s (176 k-points, light settings) to 51 s (375 k-points) on 4 vCPUs (Intel Xeon), summing to 2.6 min.", "Our DFT code, r²SCAN+rVV10 relaxation (11 atoms, 176 k-points, 11 steps): 36 s on 16 vCPUs (Intel Xeon).", "Our DFT code, r²SCAN+rVV10 single point with band energies (11 atoms, 192 k-points, bands at 77 k-points): 25 s on 16 vCPUs (Intel Xeon).", "Our DFT code, r²SCAN+rVV10 single point with density of states (11 atoms, 81 k-points, 648-point k-mesh for the density of states): 17 s on 16 vCPUs (Intel Xeon).", "Our DFT code, r²SCAN+rVV10+SOC single point with density of states (11 atoms, 81 k-points, 648-point k-mesh for the density of states): 62 s on 16 vCPUs (Intel Xeon).", "Together these used 48 vCPU-minutes."]}}